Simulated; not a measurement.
{"formula": "EuV(PO4)2", "space_group": "C2/m", "property": "band gap", "method": {"name": "HSE06, without phonons or spin–orbit coupling", "program": "dft", "known_error": "In our tests on 44 magnetic insulators of 3d metals, HSE06 missed the measured gap, mostly an edge of absorption, by 0.7 eV on average, and was usually too wide."}, "notes": ["The least direct gap is taken within one spin.", "HSE06's band edges were sought on its k-mesh, at points where the ground state's bands lie at or near their edges, and where its own levels pointed to a narrower gap. So a place that symmetry doesn't fix is usually taken from those bands, and is only rough.", "HSE06 can hold up moments and open a false gap in a compound that is really a metal, as many with one d electron or a mixed valence are.", "HSE06 with spin–orbit coupling isn't set up here for magnets.", "Spin–orbit coupling, which is left out, splits a partly filled f shell, and may change this gap markedly.", "Coordinates of k are in the reciprocal axes of the conventional cell.", "The remaining notes are on the crystal's structure and ground state.", "r²SCAN can make the volume of a compound of divalent Eu 5% too small. It also binds trivalent Eu too weakly, by about 0.6 eV for each Eu atom beyond its usual error, in our test against measurement.", "r²SCAN+U can choose the wrong magnetic order, or give one to a crystal that really has none."], "caution": "Some of these results are doubtful; see the notes after them.", "structure": {"cell": {"a": 7.902, "b": 5.222, "c": 7.153, "beta": 93.96}, "sites": [["Eu", "2a", 0, 0, 0], ["V", "2c", 0, 0, 0.5], ["P", "4i", 0.3675, 0, 0.7235], ["O", "4i", 0.2348, 0, 0.5573], ["O", "4i", 0.2981, 0, 0.9164], ["O", "8j", 0.0229, 0.2556, 0.2918]], "relaxed_in": "r²SCAN+U (U = 1 eV on V)", "starting_structure": "a calculated one from the Alexandria database"}, "values": {"band_gap_eV": 0.09, "gap_type": "indirect, but nearly direct", "valence_top_at": "near k = (0.02, 0.21, −0.04)", "conduction_bottom_at": "near k = (0.33, 0.33, 0)", "least_direct_gap_eV": 0.1, "least_direct_gap_at": "near k = (0.02, 0.21, −0.04)", "band_gap_with_spin_orbit_eV": null, "sizes_of_the_largest_moments_within_atomic_spheres_μB": {"Eu": 6.13, "V": 1.36}}, "ground_state": {"method": "r²SCAN+U", "program": "dft", "energy_above_hull_meV_per_atom": 9, "band_gap_eV": 0.0, "magnetic_order": "ferromagnetic", "kind_of_order_is_decided_in_this_method": false}, "notes_on_the_results": {"notes": ["Those differ slightly, which adds to the error of any difference between the runs, and can by itself fail a check.", "At their nearest, the two edges' k-points lie 0.29 Å⁻¹ apart.", "Both edges belong to the majority spin.", "HSE06's state is the lower of two that were found with the d or f orbitals filled differently, by 2 meV per atom.", "The remaining notes are on the crystal's structure and ground state.", "The crystal lies 9 meV per atom above another structure of this formula, one built by analogy with a form of SrTiP₂O₈, in space group C2/c.", "Its Eu has a moment of about 6 μB, which marks it as trivalent, or nearly so. The real trivalent ion has no moment in its ground state, since its orbital moment, which is left out here, cancels its spin. r²SCAN+U also puts its one empty majority-spin 4f level at or just above the Fermi level, which closes any real gap or makes it far too narrow.", "The magnetic order is undecided, since the lowest states are too close to rank with confidence.", "The ground state's Fermi level lies about 0.1 eV below a gap of about 0.9 eV, with 1 hole between them for every 12 atoms. r²SCAN puts europium's filled 4f states too high, which often closes a gap, and then makes its magnetic order unreliable. In that functional the crystal's electrons nearly fill whole bands, so the real one may well be a semiconductor."]}, "run_times": {"this_property": ["HSE06 single point with band energies, 5 runs (12 atoms, 108 k-points, spin-polarised): from 1.7 min to 3.2 min (both of those: bands at 15 k-points) on 16 vCPUs (Intel Xeon), summing to 13 min.", "PBEsol+U single point (12 atoms, 18 k-points, spin-polarised): 32 s on 4 vCPUs (Intel Xeon).", "PBEsol+U search for the lowest filling of the orbitals (12 atoms, 18 k-points, spin-polarised, light settings): 3.1 min on 4 vCPUs (Intel Xeon).", "PBEsol+U single point (12 atoms, 18 k-points, spin-polarised): 12 s on 4 vCPUs (Intel Xeon).", "Together these used 3.8 vCPU-hours."]}}